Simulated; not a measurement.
{"material": "amorphous Ga₀.₈Si₀.₂O₁.₆ on 4H-SiC", "family": "amorphous insulators on GaN and silicon carbide", "design": {"channel": "4H-SiC", "host": "Ga", "guest": "Si", "share": 0.2, "nitrogen": 0}, "what": "one periodic stack of amorphous Ga₀.₈Si₀.₂O₁.₆ and 4H-SiC(0001), with two interfaces", "formula": "Ga36C120H24O84Si129", "method": "Quenched from the melt with the learned potential PET-MAD, and partly relaxed in r²SCAN with the channel's inner planes held. The barriers use this stack's line-up, HSE06 edges for the channel, and dielectric-dependent PBE0 edges for the vibrating glass. The channel is two mirrored halves, whose backs are capped with hydrogen and face each other across a gap.", "check_against_measurements": {"summary": "Barriers for holes were compared with 18 photoemission values from three groups, mostly of simple oxides on GaN. A change of insulator within one group's values was 0.63 eV off, against 1.03 eV for predicting no change, but among the metal oxides alone it was hardly better than predicting no change. Barriers for electrons failed the same check (1.6 eV off, no better than no change), and oxynitrides, the interface's own dipole and the other properties are unchecked.", "properties": {"barrier for holes": {"bar": "missed, with an error in a change of 0.63 eV, where 0.5 was allowed and predicting no change gives 1.03", "least_change_taken_as_resolved": "0.65 eV"}}, "failed": {"barrier for electrons": "an error in a change of 1.63 eV, against a bar of 0.50 and 1.60 for predicting no change"}}, "known_limit": "Against 12 measured cases on GaN and SiC, ten of this method's conduction edges were within about 0.8 eV, as often high as low. MgO's was about 3 eV too low, and that of an oxide of Al and Ti 1.5 eV too high. So a change in the barrier for electrons between insulators was no better than predicting none.", "caveats": ["By our own rule, a cell is partly crystallised if its cations' strongest Bragg peak is over half a perfect crystal's. Glassy ones have 0.15 to 0.4 of it, and some lie between.", "The hybrid's gaps of these glasses can miss those of real films by about 2 eV either way. Silica's is 9.9 eV against a measured 8.9 (Afanas'ev and Stesmans, 2000), and MgO's barriers on GaN are 2.3 eV for holes and 0.1 for electrons, against a measured 1.2 and 2.8 (Supardan and colleagues, 2019)."], "quench_ps": 14.1, "partly_crystallised": false, "strongest_bragg_peak_of_the_cations": 0.182, "barriers_ev": {"electrons": -0.648, "holes": 3.149}, "r2scan_gap_at_one_k_point_ev": 1.745, "largest_force_left_ev_angstrom": 0.09, "structure_from_learned_potential": {"lattice_angstrom": [[9.228, 5.328, 0.0], [-9.228, 5.328, 0.0], [0.0, 0.0, 47.318]], "sites_fractional": [["Si", 0.0014, 0.502, 0.5783], ["Si", 0.165, 0.8364, 0.5789], ["Si", 0.0024, 0.0062, 0.5785], ["Si", 0.1661, 0.336, 0.5783], ["Si", 0.3315, 0.6656, 0.5802], ["Si", 0.3317, 0.1697, 0.5778], ["Si", 0.497, 0.5023, 0.5792], ["Si", 0.6728, 0.8316, 0.5822], ["Si", 0.4986, 0.0036, 0.581], ["Si", 0.6666, 0.3332, 0.5792], ["Si", 0.8326, 0.6685, 0.5789], ["Si", 0.8326, 0.1693, 0.5775], ["C", 0.1677, 0.6694, 0.566], ["C", 0.3326, 0.0012, 0.5657], ["C", 0.1665, 0.1707, 0.5649], ["C", 0.3312, 0.5016, 0.5654], ["C", 0.5029, 0.8344, 0.5693], ["C", 0.5016, 0.3365, 0.5661], ["C", 0.6662, 0.6673, 0.5659], ["C", 0.8324, 0.0005, 0.5665], ["C", 0.6651, 0.1668, 0.5655], ["C", 0.8339, 0.5015, 0.5663], ["C", 0.9992, 0.8369, 0.5659], ["C", 0.0003, 0.3357, 0.565], ["Si", 0.1671, 0.6671, 0.526], ["Si", 0.3334, 0.0, 0.5261], ["Si", 0.1665, 0.1673, 0.5255], ["Si", 0.3328, 0.5004, 0.5259], ["Si", 0.501, 0.8335, 0.5273], ["Si", 0.5006, 0.334, 0.5261], ["Si", 0.6664, 0.6671, 0.5262], ["Si", 0.8325, 0.9992, 0.5262], ["Si", 0.6658, 0.1664, 0.5259], ["Si", 0.8331, 0.5001, 0.5261], ["Si", 0.9999, 0.8341, 0.526], ["Si", 0.0003, 0.3339, 0.5255], ["C", 0.1667, 0.5, 0.5128], ["C", 0.3333, 0.8333, 0.5128], ["C", 0.1667, 1.0, 0.5128], ["C", 0.3333, 0.3333, 0.5128], ["C", 0.5, 0.6667, 0.5128], ["C", 0.5, 0.1667, 0.5128], ["C", 0.6667, 0.5, 0.5128], ["C", 0.8333, 0.8333, 0.5128], ["C", 0.6667, 1.0, 0.5128], ["C", 0.8333, 0.3333, 0.5128], ["C", 0.0, 0.6667, 0.5128], ["C", 0.0, 0.1667, 0.5128], ["Si", 0.1667, 0.5, 0.4727], ["Si", 0.3333, 0.8333, 0.4727], ["Si", 0.1667, 1.0, 0.4727], ["Si", 0.3333, 0.3333, 0.4727], ["Si", 0.5, 0.6667, 0.4727], ["Si", 0.5, 0.1667, 0.4727], ["Si", 0.6667, 0.5, 0.4727], ["Si", 0.8333, 0.8333, 0.4727], ["Si", 0.6667, 1.0, 0.4727], ["Si", 0.8333, 0.3333, 0.4727], ["Si", 0.0, 0.6667, 0.4727], ["Si", 0.0, 0.1667, 0.4727], ["C", 0.1667, 0.6667, 0.4594], ["C", 0.3333, 0.0, 0.4594], ["C", 0.1667, 0.1667, 0.4594], ["C", 0.3333, 0.5, 0.4594], ["C", 0.5, 0.8333, 0.4594], ["C", 0.5, 0.3333, 0.4594], ["C", 0.6667, 0.6667, 0.4594], ["C", 0.8333, 0.0, 0.4594], ["C", 0.6667, 0.1667, 0.4594], ["C", 0.8333, 0.5, 0.4594], ["C", 0.0, 0.8333, 0.4594], ["C", 0.0, 0.3333, 0.4594], ["Si", 0.1667, 0.6667, 0.4195], ["Si", 0.3333, 0.0, 0.4195], ["Si", 0.1667, 0.1667, 0.4195], ["Si", 0.3333, 0.5, 0.4195], ["Si", 0.5, 0.8333, 0.4195], ["Si", 0.5, 0.3333, 0.4195], ["Si", 0.6667, 0.6667, 0.4195], ["Si", 0.8333, 0.0, 0.4195], ["Si", 0.6667, 0.1667, 0.4195], ["Si", 0.8333, 0.5, 0.4195], ["Si", 0.0, 0.8333, 0.4195], ["Si", 0.0, 0.3333, 0.4195], ["C", 1.0, 0.5, 0.4063], ["C", 0.1667, 0.8333, 0.4063], ["C", 0.0, 0.0, 0.4063], ["C", 0.1667, 0.3333, 0.4063], ["C", 0.3333, 0.6667, 0.4063], ["C", 0.3333, 0.1667, 0.4063], ["C", 0.5, 0.5, 0.4063], ["C", 0.6667, 0.8333, 0.4063], ["C", 0.5, 1.0, 0.4063], ["C", 0.6667, 0.3333, 0.4063], ["C", 0.8333, 0.6667, 0.4063], ["C", 0.8333, 0.1667, 0.4063], ["Si", 1.0, 0.5, 0.3663], ["Si", 0.1667, 0.8333, 0.3663], ["Si", 0.0, 0.0, 0.3663], ["Si", 0.1667, 0.3333, 0.3663], ["Si", 0.3333, 0.6667, 0.3663], ["Si", 0.3333, 0.1667, 0.3663], ["Si", 0.5, 0.5, 0.3663], ["Si", 0.6667, 0.8333, 0.3663], ["Si", 0.5, 1.0, 0.3663], ["Si", 0.6667, 0.3333, 0.3663], ["Si", 0.8333, 0.6667, 0.3663], ["Si", 0.8333, 0.1667, 0.3663], ["C", 0.1667, 0.6667, 0.353], ["C", 0.3333, 0.0, 0.353], ["C", 0.1667, 0.1667, 0.353], ["C", 0.3333, 0.5, 0.353], ["C", 0.5, 0.8333, 0.353], ["C", 0.5, 0.3333, 0.353], ["C", 0.6667, 0.6667, 0.353], ["C", 0.8333, 0.0, 0.353], ["C", 0.6667, 0.1667, 0.353], ["C", 0.8333, 0.5, 0.353], ["C", 0.0, 0.8333, 0.353], ["C", 0.0, 0.3333, 0.353], ["H", 0.1667, 0.6667, 0.3304], ["H", 0.3333, 0.0, 0.3304], ["H", 0.1667, 0.1667, 0.3304], ["H", 0.3333, 0.5, 0.3304], ["H", 0.5, 0.8333, 0.3304], ["H", 0.5, 0.3333, 0.3304], ["H", 0.6667, 0.6667, 0.3304], ["H", 0.8333, 0.0, 0.3304], ["H", 0.6667, 0.1667, 0.3304], ["H", 0.8333, 0.5, 0.3304], ["H", 0.0, 0.8333, 0.3304], ["H", 0.0, 0.3333, 0.3304], ["Si", 0.9974, 0.4945, 0.9996], ["Si", 0.1697, 0.8384, 0.0018], ["Si", 0.9977, 0.0007, 0.0015], ["Si", 0.1623, 0.3335, 0.9999], ["Si", 0.326, 0.6692, 0.9975], ["Si", 0.3282, 0.167, 0.0019], ["Si", 0.4976, 0.5006, 0.998], ["Si", 0.6678, 0.8367, 0.9981], ["Si", 0.5018, 0.0045, 0.9989], ["Si", 0.6583, 0.334, 0.9978], ["Si", 0.8384, 0.672, 0.9974], ["Si", 0.8327, 0.1708, 0.0023], ["C", 0.1625, 0.6655, 0.0131], ["C", 0.3373, 0.004, 0.0141], ["C", 0.1629, 0.1685, 0.0142], ["C", 0.3305, 0.503, 0.0113], ["C", 0.4976, 0.8337, 0.0112], ["C", 0.4964, 0.3352, 0.0136], ["C", 0.6674, 0.6687, 0.0111], ["C", 0.8304, 0.0013, 0.0137], ["C", 0.6652, 0.1702, 0.0129], ["C", 0.8306, 0.4999, 0.0111], ["C", 1.0, 0.8353, 0.014], ["C", 0.9994, 0.3331, 0.0149], ["Si", 0.1659, 0.6659, 0.0529], ["Si", 0.3348, 0.001, 0.0535], ["Si", 0.166, 0.1673, 0.0536], ["Si", 0.3329, 0.5009, 0.0522], ["Si", 0.4993, 0.833, 0.0522], ["Si", 0.5, 0.3342, 0.053], ["Si", 0.667, 0.6669, 0.0519], ["Si", 0.8325, 0.9998, 0.0534], ["Si", 0.6659, 0.1675, 0.053], ["Si", 0.8326, 0.5001, 0.052], ["Si", 0.9995, 0.8331, 0.0533], ["Si", 0.0002, 0.3334, 0.0539], ["C", 0.1667, 0.5, 0.0664], ["C", 0.3333, 0.8333, 0.0664], ["C", 0.1667, 1.0, 0.0664], ["C", 0.3333, 0.3333, 0.0664], ["C", 0.5, 0.6667, 0.0664], ["C", 0.5, 0.1667, 0.0664], ["C", 0.6667, 0.5, 0.0664], ["C", 0.8333, 0.8333, 0.0664], ["C", 0.6667, 1.0, 0.0664], ["C", 0.8333, 0.3333, 0.0664], ["C", 0.0, 0.6667, 0.0664], ["C", 0.0, 0.1667, 0.0664], ["Si", 0.1667, 0.5, 0.1064], ["Si", 0.3333, 0.8333, 0.1064], ["Si", 0.1667, 1.0, 0.1064], ["Si", 0.3333, 0.3333, 0.1064], ["Si", 0.5, 0.6667, 0.1064], ["Si", 0.5, 0.1667, 0.1064], ["Si", 0.6667, 0.5, 0.1064], ["Si", 0.8333, 0.8333, 0.1064], ["Si", 0.6667, 1.0, 0.1064], ["Si", 0.8333, 0.3333, 0.1064], ["Si", 0.0, 0.6667, 0.1064], ["Si", 0.0, 0.1667, 0.1064], ["C", 0.1667, 0.6667, 0.1198], ["C", 0.3333, 0.0, 0.1198], ["C", 0.1667, 0.1667, 0.1198], ["C", 0.3333, 0.5, 0.1198], ["C", 0.5, 0.8333, 0.1198], ["C", 0.5, 0.3333, 0.1198], ["C", 0.6667, 0.6667, 0.1198], ["C", 0.8333, 0.0, 0.1198], ["C", 0.6667, 0.1667, 0.1198], ["C", 0.8333, 0.5, 0.1198], ["C", 0.0, 0.8333, 0.1198], ["C", 0.0, 0.3333, 0.1198], ["Si", 0.1667, 0.6667, 0.1596], ["Si", 0.3333, 0.0, 0.1596], ["Si", 0.1667, 0.1667, 0.1596], ["Si", 0.3333, 0.5, 0.1596], ["Si", 0.5, 0.8333, 0.1596], ["Si", 0.5, 0.3333, 0.1596], ["Si", 0.6667, 0.6667, 0.1596], ["Si", 0.8333, 0.0, 0.1596], ["Si", 0.6667, 0.1667, 0.1596], ["Si", 0.8333, 0.5, 0.1596], ["Si", 0.0, 0.8333, 0.1596], ["Si", 0.0, 0.3333, 0.1596], ["C", 1.0, 0.5, 0.1728], ["C", 0.1667, 0.8333, 0.1728], ["C", 0.0, 0.0, 0.1728], ["C", 0.1667, 0.3333, 0.1728], ["C", 0.3333, 0.6667, 0.1728], ["C", 0.3333, 0.1667, 0.1728], ["C", 0.5, 0.5, 0.1728], ["C", 0.6667, 0.8333, 0.1728], ["C", 0.5, 1.0, 0.1728], ["C", 0.6667, 0.3333, 0.1728], ["C", 0.8333, 0.6667, 0.1728], ["C", 0.8333, 0.1667, 0.1728], ["Si", 1.0, 0.5, 0.2128], ["Si", 0.1667, 0.8333, 0.2128], ["Si", 0.0, 0.0, 0.2128], ["Si", 0.1667, 0.3333, 0.2128], ["Si", 0.3333, 0.6667, 0.2128], ["Si", 0.3333, 0.1667, 0.2128], ["Si", 0.5, 0.5, 0.2128], ["Si", 0.6667, 0.8333, 0.2128], ["Si", 0.5, 1.0, 0.2128], ["Si", 0.6667, 0.3333, 0.2128], ["Si", 0.8333, 0.6667, 0.2128], ["Si", 0.8333, 0.1667, 0.2128], ["C", 0.1667, 0.6667, 0.2262], ["C", 0.3333, 0.0, 0.2262], ["C", 0.1667, 0.1667, 0.2262], ["C", 0.3333, 0.5, 0.2262], ["C", 0.5, 0.8333, 0.2262], ["C", 0.5, 0.3333, 0.2262], ["C", 0.6667, 0.6667, 0.2262], ["C", 0.8333, 0.0, 0.2262], ["C", 0.6667, 0.1667, 0.2262], ["C", 0.8333, 0.5, 0.2262], ["C", 0.0, 0.8333, 0.2262], ["C", 0.0, 0.3333, 0.2262], ["H", 0.1667, 0.6667, 0.2488], ["H", 0.3333, 0.0, 0.2488], ["H", 0.1667, 0.1667, 0.2488], ["H", 0.3333, 0.5, 0.2488], ["H", 0.5, 0.8333, 0.2488], ["H", 0.5, 0.3333, 0.2488], ["H", 0.6667, 0.6667, 0.2488], ["H", 0.8333, 0.0, 0.2488], ["H", 0.6667, 0.1667, 0.2488], ["H", 0.8333, 0.5, 0.2488], ["H", 0.0, 0.8333, 0.2488], ["H", 0.0, 0.3333, 0.2488], ["O", 0.0248, 0.6114, 0.874], ["O", 0.4343, 0.7107, 0.7088], ["O", 0.2852, 0.2049, 0.7098], ["Ga", 0.8927, 0.8327, 0.6986], ["Si", 0.249, 0.7033, 0.9329], ["Ga", 0.4092, 0.1951, 0.7778], ["Ga", 0.5128, 0.7629, 0.84], ["O", 0.1897, 0.8577, 0.9683], ["O", 0.9581, 0.4677, 0.7033], ["O", 0.5317, 0.2514, 0.6657], ["Si", 0.5669, 0.6829, 0.7204], ["Ga", 0.4981, 0.9607, 0.7917], ["O", 0.5357, 0.696, 0.7546], ["Ga", 0.9921, 0.1978, 0.6347], ["O", 0.6605, 0.629, 0.6601], ["O", 0.9298, 0.6842, 0.7057], ["O", 0.9745, 0.3894, 0.7569], ["Ga", 0.2133, 0.3084, 0.6848], ["Ga", 0.8141, 0.0664, 0.8135], ["O", 0.2196, 0.4845, 0.668], ["O", 0.6699, 0.0272, 0.9176], ["O", 0.0577, 0.2653, 0.8134], ["O", 0.8491, 0.5125, 0.6563], ["O", 0.1128, 0.974, 0.9215], ["O", 0.0565, 0.5444, 0.8074], ["Ga", 0.9586, 0.5054, 0.8419], ["O", 0.8648, 0.6911, 0.9632], ["O", 0.3251, 0.2524, 0.9185], ["O", 0.081, 0.6805, 0.9278], ["O", 0.1298, 0.1883, 0.7577], ["O", 0.0082, 0.0272, 0.6131], ["O", 0.4937, 0.1374, 0.9139], ["Ga", 0.8749, 0.4005, 0.7885], ["O", 0.4932, 0.0172, 0.6151], ["Ga", 0.195, 0.5909, 0.8748], ["Ga", 0.2458, 0.637, 0.6915], ["O", 0.3106, 0.1691, 0.9676], ["O", 0.2566, 0.5951, 0.9098], ["O", 0.2669, 0.0521, 0.7553], ["Si", 0.1727, 0.0945, 0.735], ["O", 0.2816, 0.0341, 0.8659], ["O", 0.3792, 0.3828, 0.663], ["Ga", 0.4591, 0.5392, 0.7799], ["Ga", 0.6105, 0.284, 0.8859], ["O", 0.5095, 0.4029, 0.7712], ["Ga", 0.8334, 0.3604, 0.6349], ["O", 0.9948, 0.0005, 0.9669], ["O", 0.6981, 0.4294, 0.7024], ["O", 0.3654, 0.8672, 0.9212], ["Ga", 0.1451, 0.1484, 0.9419], ["Si", 0.5155, 0.0108, 0.9302], ["Ga", 0.4698, 0.3227, 0.9475], ["O", 0.5221, 0.3002, 0.8522], ["O", 0.0043, 0.5034, 0.6136], ["O", 0.0869, 0.3085, 0.7127], ["O", 0.1621, 0.3394, 0.6137], ["Si", 0.8612, 0.5317, 0.6893], ["O", 0.6822, 0.8572, 0.9638], ["O", 0.3374, 0.778, 0.7847], ["O", 0.7665, 0.2052, 0.8016], ["Ga", 0.9044, 0.2715, 0.6994], ["Si", 0.9881, 0.315, 0.947], ["O", 0.6301, 0.3228, 0.9638], ["O", 0.0013, 0.4589, 0.9662], ["Ga", 0.9259, 0.5168, 0.9089], ["O", 0.5703, 0.2291, 0.7474], ["O", 0.3082, 0.646, 0.6153], ["O", 0.3084, 0.6889, 0.8444], ["Ga", 0.1215, 0.3548, 0.7512], ["O", 0.9121, 0.8532, 0.6578], ["Ga", 0.8107, 0.0154, 0.9447], ["Ga", 0.3309, 0.4855, 0.6356], ["Ga", 0.5646, 0.4459, 0.6757], ["Ga", 0.3849, 0.7579, 0.7471], ["O", 0.538, 0.5186, 0.7161], ["O", 0.7403, 0.1537, 0.7175], ["O", 0.306, 0.6745, 0.963], ["O", 0.1368, 0.3176, 0.9643], ["O", 0.152, 0.8268, 0.6133], ["O", 0.1876, 0.2469, 0.8603], ["Ga", 0.4508, 0.144, 0.6332], ["Ga", 0.6437, 0.4315, 0.7409], ["O", 0.7878, 0.4328, 0.8227], ["Si", 0.768, 0.7398, 0.6369], ["O", 0.6112, 0.9274, 0.8161], ["O", 0.4841, 0.5137, 0.6128], ["O", 0.4882, 0.4866, 0.964], ["O", 0.844, 0.1874, 0.6119], ["Ga", 0.3187, 0.1947, 0.8464], ["O", 0.2791, 0.1861, 0.8074], ["O", 0.668, 0.3217, 0.6139], ["O", 0.7362, 0.4518, 0.902], ["O", 0.9516, 0.3656, 0.9174], ["O", 0.908, 0.9822, 0.7978], ["O", 0.1965, 0.6619, 0.73], ["O", 0.4515, 0.0256, 0.7073], ["O", 0.8857, 0.1157, 0.8534], ["Ga", 0.0923, 0.1267, 0.7964], ["O", 0.5344, 0.9639, 0.7526], ["O", 0.0834, 0.1511, 0.6622], ["O", 0.5183, 0.0177, 0.9642], ["O", 0.8969, 0.2654, 0.6604], ["O", 0.8302, 0.5162, 0.7596], ["O", 0.8433, 0.1826, 0.9668], ["O", 0.2718, 0.0218, 0.658], ["Ga", 0.1046, 0.0002, 0.6439], ["O", 0.7219, 0.8086, 0.7106], ["Ga", 0.9997, 0.5631, 0.739], ["Ga", 0.2549, 0.6056, 0.8063], ["Ga", 0.1601, 0.6783, 0.6322], ["Si", 0.0544, 0.2578, 0.848], ["O", 0.058, 0.4064, 0.8582], ["Ga", 0.7124, 0.0348, 0.8769], ["Si", 0.5815, 0.1002, 0.7299], ["O", 0.485, 0.117, 0.8038], ["O", 0.8307, 0.6736, 0.6133], ["O", 0.1835, 0.7255, 0.6683], ["O", 0.4438, 0.6058, 0.8145], ["O", 0.2675, 0.4951, 0.7724], ["O", 0.6166, 0.8425, 0.8711], ["O", 0.037, 0.9745, 0.7187], ["Ga", 0.0361, 0.8173, 0.9458], ["Ga", 0.3774, 0.1198, 0.689], ["O", 0.3243, 0.1724, 0.6118], ["Ga", 0.286, 0.0721, 0.9022], ["Ga", 0.6371, 0.2392, 0.8288], ["O", 0.6715, 0.1754, 0.8642], ["O", 0.979, 0.1575, 0.9273], ["O", 0.7009, 0.8226, 0.6169]]}, "structure_after_r2scan": {"lattice_angstrom": [[9.228, 5.328, 0.0], [-9.228, 5.328, 0.0], [0.0, 0.0, 47.318]], "sites_fractional": [["Si", 0.0005, 0.4999, 0.5785], ["Si", 0.1651, 0.8347, 0.5791], ["Si", 0.0023, 0.0039, 0.5783], ["Si", 0.1659, 0.3336, 0.578], ["Si", 0.3317, 0.6636, 0.5803], ["Si", 0.3313, 0.1664, 0.578], ["Si", 0.4982, 0.5016, 0.5788], ["Si", 0.674, 0.8295, 0.5823], ["Si", 0.4992, 0.0014, 0.581], ["Si", 0.6663, 0.3308, 0.5793], ["Si", 0.8329, 0.6655, 0.5786], ["Si", 0.8325, 0.1676, 0.5777], ["C", 0.1674, 0.6678, 0.5664], ["C", 0.3328, 0.999, 0.5658], ["C", 0.1667, 0.1684, 0.5649], ["C", 0.3313, 0.4999, 0.5654], ["C", 0.5033, 0.8324, 0.5695], ["C", 0.5009, 0.3342, 0.5664], ["C", 0.6673, 0.6658, 0.5657], ["C", 0.8327, 0.9992, 0.5667], ["C", 0.6653, 0.165, 0.5656], ["C", 0.8334, 0.499, 0.5662], ["C", 0.9993, 0.8348, 0.566], ["C", 0.0001, 0.3341, 0.5652], ["Si", 0.167, 0.6669, 0.5261], ["Si", 0.3333, 0.9995, 0.5261], ["Si", 0.1667, 0.167, 0.5255], ["Si", 0.3327, 0.5, 0.5258], ["Si", 0.5011, 0.8331, 0.5273], ["Si", 0.5005, 0.3336, 0.5262], ["Si", 0.6667, 0.6669, 0.5261], ["Si", 0.8325, 0.9991, 0.5263], ["Si", 0.6659, 0.166, 0.526], ["Si", 0.833, 0.4994, 0.526], ["Si", 1.0, 0.8339, 0.526], ["Si", 0.0002, 0.3338, 0.5256], ["C", 0.1667, 0.5, 0.5128], ["C", 0.3333, 0.8333, 0.5128], ["C", 0.1667, 1.0, 0.5128], ["C", 0.3333, 0.3333, 0.5128], ["C", 0.5, 0.6667, 0.5128], ["C", 0.5, 0.1667, 0.5128], ["C", 0.6667, 0.5, 0.5128], ["C", 0.8333, 0.8333, 0.5128], ["C", 0.6667, 1.0, 0.5128], ["C", 0.8333, 0.3333, 0.5128], ["C", 0.0, 0.6667, 0.5128], ["C", 0.0, 0.1667, 0.5128], ["Si", 0.1667, 0.5, 0.4727], ["Si", 0.3333, 0.8333, 0.4727], ["Si", 0.1667, 1.0, 0.4727], ["Si", 0.3333, 0.3333, 0.4727], ["Si", 0.5, 0.6667, 0.4727], ["Si", 0.5, 0.1667, 0.4727], ["Si", 0.6667, 0.5, 0.4727], ["Si", 0.8333, 0.8333, 0.4727], ["Si", 0.6667, 1.0, 0.4727], ["Si", 0.8333, 0.3333, 0.4727], ["Si", 0.0, 0.6667, 0.4727], ["Si", 0.0, 0.1667, 0.4727], ["C", 0.1667, 0.6667, 0.4594], ["C", 0.3333, 0.0, 0.4594], ["C", 0.1667, 0.1667, 0.4594], ["C", 0.3333, 0.5, 0.4594], ["C", 0.5, 0.8333, 0.4594], ["C", 0.5, 0.3333, 0.4594], ["C", 0.6667, 0.6667, 0.4594], ["C", 0.8333, 0.0, 0.4594], ["C", 0.6667, 0.1667, 0.4594], ["C", 0.8333, 0.5, 0.4594], ["C", 0.0, 0.8333, 0.4594], ["C", 0.0, 0.3333, 0.4594], ["Si", 0.1667, 0.6667, 0.4195], ["Si", 0.3333, 0.0, 0.4195], ["Si", 0.1667, 0.1667, 0.4195], ["Si", 0.3333, 0.5, 0.4195], ["Si", 0.5, 0.8333, 0.4195], ["Si", 0.5, 0.3333, 0.4195], ["Si", 0.6667, 0.6667, 0.4195], ["Si", 0.8333, 0.0, 0.4195], ["Si", 0.6667, 0.1667, 0.4195], ["Si", 0.8333, 0.5, 0.4195], ["Si", 0.0, 0.8333, 0.4195], ["Si", 0.0, 0.3333, 0.4195], ["C", 1.0, 0.5, 0.4063], ["C", 0.1667, 0.8333, 0.4063], ["C", 0.0, 0.0, 0.4063], ["C", 0.1667, 0.3333, 0.4063], ["C", 0.3333, 0.6667, 0.4063], ["C", 0.3333, 0.1667, 0.4063], ["C", 0.5, 0.5, 0.4063], ["C", 0.6667, 0.8333, 0.4063], ["C", 0.5, 1.0, 0.4063], ["C", 0.6667, 0.3333, 0.4063], ["C", 0.8333, 0.6667, 0.4063], ["C", 0.8333, 0.1667, 0.4063], ["Si", 1.0, 0.5, 0.3663], ["Si", 0.1667, 0.8333, 0.3663], ["Si", 0.0, 0.0, 0.3663], ["Si", 0.1667, 0.3333, 0.3663], ["Si", 0.3333, 0.6667, 0.3663], ["Si", 0.3333, 0.1667, 0.3663], ["Si", 0.5, 0.5, 0.3663], ["Si", 0.6667, 0.8333, 0.3663], ["Si", 0.5, 1.0, 0.3663], ["Si", 0.6667, 0.3333, 0.3663], ["Si", 0.8333, 0.6667, 0.3663], ["Si", 0.8333, 0.1667, 0.3663], ["C", 0.1667, 0.6667, 0.353], ["C", 0.3333, 0.0, 0.353], ["C", 0.1667, 0.1667, 0.353], ["C", 0.3333, 0.5, 0.353], ["C", 0.5, 0.8333, 0.353], ["C", 0.5, 0.3333, 0.353], ["C", 0.6667, 0.6667, 0.353], ["C", 0.8333, 0.0, 0.353], ["C", 0.6667, 0.1667, 0.353], ["C", 0.8333, 0.5, 0.353], ["C", 0.0, 0.8333, 0.353], ["C", 0.0, 0.3333, 0.353], ["H", 0.1667, 0.6667, 0.3304], ["H", 0.3333, 0.0, 0.3304], ["H", 0.1667, 0.1667, 0.3304], ["H", 0.3333, 0.5, 0.3304], ["H", 0.5, 0.8333, 0.3304], ["H", 0.5, 0.3333, 0.3304], ["H", 0.6667, 0.6667, 0.3304], ["H", 0.8333, 0.0, 0.3304], ["H", 0.6667, 0.1667, 0.3304], ["H", 0.8333, 0.5, 0.3304], ["H", 0.0, 0.8333, 0.3304], ["H", 0.0, 0.3333, 0.3304], ["Si", 0.9983, 0.492, 0.9997], ["Si", 0.1716, 0.8364, 0.002], ["Si", 0.9986, 0.9982, 0.002], ["Si", 0.1642, 0.3318, 0.0006], ["Si", 0.3279, 0.6669, 0.9983], ["Si", 0.329, 0.1649, 0.0023], ["Si", 0.4987, 0.4989, 0.9983], ["Si", 0.6682, 0.8337, 0.9987], ["Si", 0.5037, 0.0021, 0.9991], ["Si", 0.6598, 0.3323, 0.9981], ["Si", 0.8403, 0.6696, 0.9975], ["Si", 0.8341, 0.1686, 0.0024], ["C", 0.1633, 0.6635, 0.0131], ["C", 0.3389, 0.0026, 0.014], ["C", 0.1637, 0.1664, 0.0143], ["C", 0.332, 0.5014, 0.0116], ["C", 0.4987, 0.8319, 0.0115], ["C", 0.4974, 0.3334, 0.0136], ["C", 0.6689, 0.6665, 0.0111], ["C", 0.8315, 0.9995, 0.0138], ["C", 0.6669, 0.1688, 0.0127], ["C", 0.832, 0.4981, 0.0111], ["C", 0.0016, 0.8335, 0.0139], ["C", 0.0005, 0.3313, 0.0149], ["Si", 0.1657, 0.6654, 0.053], ["Si", 0.3352, 0.0007, 0.0535], ["Si", 0.1659, 0.1669, 0.0538], ["Si", 0.3331, 0.5004, 0.0525], ["Si", 0.4995, 0.8327, 0.0524], ["Si", 0.5001, 0.3337, 0.0531], ["Si", 0.6672, 0.6664, 0.0521], ["Si", 0.8327, 0.9995, 0.0535], ["Si", 0.6662, 0.1673, 0.053], ["Si", 0.8328, 0.4997, 0.0521], ["Si", 0.9997, 0.8327, 0.0534], ["Si", 0.0003, 0.3331, 0.054], ["C", 0.1667, 0.5, 0.0664], ["C", 0.3333, 0.8333, 0.0664], ["C", 0.1667, 1.0, 0.0664], ["C", 0.3333, 0.3333, 0.0664], ["C", 0.5, 0.6667, 0.0664], ["C", 0.5, 0.1667, 0.0664], ["C", 0.6667, 0.5, 0.0664], ["C", 0.8333, 0.8333, 0.0664], ["C", 0.6667, 1.0, 0.0664], ["C", 0.8333, 0.3333, 0.0664], ["C", 0.0, 0.6667, 0.0664], ["C", 0.0, 0.1667, 0.0664], ["Si", 0.1667, 0.5, 0.1064], ["Si", 0.3333, 0.8333, 0.1064], ["Si", 0.1667, 1.0, 0.1064], ["Si", 0.3333, 0.3333, 0.1064], ["Si", 0.5, 0.6667, 0.1064], ["Si", 0.5, 0.1667, 0.1064], ["Si", 0.6667, 0.5, 0.1064], ["Si", 0.8333, 0.8333, 0.1064], ["Si", 0.6667, 1.0, 0.1064], ["Si", 0.8333, 0.3333, 0.1064], ["Si", 0.0, 0.6667, 0.1064], ["Si", 0.0, 0.1667, 0.1064], ["C", 0.1667, 0.6667, 0.1198], ["C", 0.3333, 0.0, 0.1198], ["C", 0.1667, 0.1667, 0.1198], ["C", 0.3333, 0.5, 0.1198], ["C", 0.5, 0.8333, 0.1198], ["C", 0.5, 0.3333, 0.1198], ["C", 0.6667, 0.6667, 0.1198], ["C", 0.8333, 0.0, 0.1198], ["C", 0.6667, 0.1667, 0.1198], ["C", 0.8333, 0.5, 0.1198], ["C", 0.0, 0.8333, 0.1198], ["C", 0.0, 0.3333, 0.1198], ["Si", 0.1667, 0.6667, 0.1596], ["Si", 0.3333, 0.0, 0.1596], ["Si", 0.1667, 0.1667, 0.1596], ["Si", 0.3333, 0.5, 0.1596], ["Si", 0.5, 0.8333, 0.1596], ["Si", 0.5, 0.3333, 0.1596], ["Si", 0.6667, 0.6667, 0.1596], ["Si", 0.8333, 0.0, 0.1596], ["Si", 0.6667, 0.1667, 0.1596], ["Si", 0.8333, 0.5, 0.1596], ["Si", 0.0, 0.8333, 0.1596], ["Si", 0.0, 0.3333, 0.1596], ["C", 1.0, 0.5, 0.1728], ["C", 0.1667, 0.8333, 0.1728], ["C", 0.0, 0.0, 0.1728], ["C", 0.1667, 0.3333, 0.1728], ["C", 0.3333, 0.6667, 0.1728], ["C", 0.3333, 0.1667, 0.1728], ["C", 0.5, 0.5, 0.1728], ["C", 0.6667, 0.8333, 0.1728], ["C", 0.5, 1.0, 0.1728], ["C", 0.6667, 0.3333, 0.1728], ["C", 0.8333, 0.6667, 0.1728], ["C", 0.8333, 0.1667, 0.1728], ["Si", 1.0, 0.5, 0.2128], ["Si", 0.1667, 0.8333, 0.2128], ["Si", 0.0, 0.0, 0.2128], ["Si", 0.1667, 0.3333, 0.2128], ["Si", 0.3333, 0.6667, 0.2128], ["Si", 0.3333, 0.1667, 0.2128], ["Si", 0.5, 0.5, 0.2128], ["Si", 0.6667, 0.8333, 0.2128], ["Si", 0.5, 1.0, 0.2128], ["Si", 0.6667, 0.3333, 0.2128], ["Si", 0.8333, 0.6667, 0.2128], ["Si", 0.8333, 0.1667, 0.2128], ["C", 0.1667, 0.6667, 0.2262], ["C", 0.3333, 0.0, 0.2262], ["C", 0.1667, 0.1667, 0.2262], ["C", 0.3333, 0.5, 0.2262], ["C", 0.5, 0.8333, 0.2262], ["C", 0.5, 0.3333, 0.2262], ["C", 0.6667, 0.6667, 0.2262], ["C", 0.8333, 0.0, 0.2262], ["C", 0.6667, 0.1667, 0.2262], ["C", 0.8333, 0.5, 0.2262], ["C", 0.0, 0.8333, 0.2262], ["C", 0.0, 0.3333, 0.2262], ["H", 0.1667, 0.6667, 0.2488], ["H", 0.3333, 0.0, 0.2488], ["H", 0.1667, 0.1667, 0.2488], ["H", 0.3333, 0.5, 0.2488], ["H", 0.5, 0.8333, 0.2488], ["H", 0.5, 0.3333, 0.2488], ["H", 0.6667, 0.6667, 0.2488], ["H", 0.8333, 0.0, 0.2488], ["H", 0.6667, 0.1667, 0.2488], ["H", 0.8333, 0.5, 0.2488], ["H", 0.0, 0.8333, 0.2488], ["H", 0.0, 0.3333, 0.2488], ["O", 0.0492, 0.5969, 0.8735], ["O", 0.4517, 0.7277, 0.7069], ["O", 0.2957, 0.1886, 0.7098], ["Ga", 0.9031, 0.8162, 0.6976], ["Si", 0.2603, 0.6955, 0.933], ["Ga", 0.4234, 0.1673, 0.7779], ["Ga", 0.5346, 0.7369, 0.8403], ["O", 0.1935, 0.8545, 0.9684], ["O", 0.9443, 0.4388, 0.7061], ["O", 0.5433, 0.2483, 0.6669], ["Si", 0.5626, 0.6642, 0.7156], ["Ga", 0.5187, 0.9366, 0.7918], ["O", 0.5313, 0.6631, 0.7508], ["Ga", 0.9955, 0.1854, 0.6341], ["O", 0.6653, 0.6216, 0.6593], ["O", 0.9409, 0.6702, 0.7059], ["O", 0.9929, 0.3632, 0.7581], ["Ga", 0.2298, 0.2988, 0.6838], ["Ga", 0.8323, 0.0398, 0.8152], ["O", 0.2413, 0.4806, 0.669], ["O", 0.6795, 0.0125, 0.9182], ["O", 0.0699, 0.2377, 0.8146], ["O", 0.8345, 0.484, 0.6593], ["O", 0.1219, 0.9673, 0.922], ["O", 0.077, 0.5185, 0.8088], ["Ga", 0.977, 0.4831, 0.8429], ["O", 0.87, 0.6865, 0.9631], ["O", 0.3356, 0.2445, 0.9183], ["O", 0.0934, 0.6752, 0.9272], ["O", 0.1416, 0.1639, 0.7581], ["O", 0.0098, 0.0233, 0.6133], ["O", 0.5077, 0.1277, 0.9138], ["Ga", 0.8994, 0.3719, 0.7905], ["O", 0.495, 0.0148, 0.6151], ["Ga", 0.2128, 0.5682, 0.8757], ["Ga", 0.2638, 0.6356, 0.6902], ["O", 0.3115, 0.1675, 0.9678], ["O", 0.2711, 0.5842, 0.9111], ["O", 0.2824, 0.0323, 0.7543], ["Si", 0.1851, 0.0742, 0.7345], ["O", 0.2938, 0.0123, 0.8677], ["O", 0.3761, 0.3535, 0.6575], ["Ga", 0.4764, 0.5189, 0.7781], ["Ga", 0.6274, 0.266, 0.8859], ["O", 0.526, 0.3802, 0.77], ["Ga", 0.8356, 0.3498, 0.6348], ["O", 0.9948, 0.9972, 0.967], ["O", 0.694, 0.432, 0.7073], ["O", 0.3767, 0.8584, 0.9213], ["Ga", 0.1519, 0.1421, 0.9421], ["Si", 0.5274, 0.001, 0.9307], ["Ga", 0.4728, 0.3214, 0.9484], ["O", 0.5368, 0.2747, 0.8517], ["O", 0.0019, 0.5013, 0.6141], ["O", 0.1021, 0.2956, 0.7123], ["O", 0.1615, 0.3343, 0.6135], ["Si", 0.8555, 0.5124, 0.692], ["O", 0.6837, 0.8521, 0.9643], ["O", 0.355, 0.7539, 0.785], ["O", 0.7835, 0.1766, 0.8026], ["Ga", 0.9187, 0.2545, 0.6988], ["Si", 0.9943, 0.3105, 0.9478], ["O", 0.6324, 0.3209, 0.9638], ["O", 0.0015, 0.4539, 0.9661], ["Ga", 0.9426, 0.5108, 0.9084], ["O", 0.5945, 0.202, 0.7502], ["O", 0.3068, 0.6413, 0.6154], ["O", 0.3303, 0.6573, 0.845], ["Ga", 0.1405, 0.3328, 0.7506], ["O", 0.9196, 0.8443, 0.6572], ["Ga", 0.8272, 0.0071, 0.9469], ["Ga", 0.3316, 0.4748, 0.6344], ["Ga", 0.5588, 0.4376, 0.6741], ["Ga", 0.3961, 0.7406, 0.7465], ["O", 0.4912, 0.4978, 0.7064], ["O", 0.7571, 0.1299, 0.7176], ["O", 0.3109, 0.6693, 0.9636], ["O", 0.1411, 0.3151, 0.9648], ["O", 0.1524, 0.8258, 0.6139], ["O", 0.2055, 0.2233, 0.8604], ["Ga", 0.4603, 0.1478, 0.6329], ["Ga", 0.6753, 0.4005, 0.7457], ["O", 0.8068, 0.4043, 0.8237], ["Si", 0.773, 0.7349, 0.6365], ["O", 0.6292, 0.9019, 0.8164], ["O", 0.4888, 0.5176, 0.6124], ["O", 0.4888, 0.4844, 0.9642], ["O", 0.8452, 0.1847, 0.6124], ["Ga", 0.3344, 0.1685, 0.8465], ["O", 0.2955, 0.1603, 0.8074], ["O", 0.6671, 0.3172, 0.6143], ["O", 0.7567, 0.4422, 0.8981], ["O", 0.9656, 0.3599, 0.9174], ["O", 0.9274, 0.956, 0.7999], ["O", 0.2077, 0.6377, 0.7301], ["O", 0.468, 0.0165, 0.7076], ["O", 0.9015, 0.0922, 0.8551], ["Ga", 0.109, 0.1042, 0.7967], ["O", 0.5481, 0.9404, 0.7525], ["O", 0.0891, 0.1407, 0.6622], ["O", 0.5237, 0.0132, 0.9643], ["O", 0.9102, 0.2602, 0.6604], ["O", 0.8554, 0.494, 0.7633], ["O", 0.8489, 0.1769, 0.9666], ["O", 0.2829, 0.0153, 0.6582], ["Ga", 0.1178, 0.9968, 0.6424], ["O", 0.7283, 0.7789, 0.7103], ["Ga", 0.0155, 0.5346, 0.7404], ["Ga", 0.2757, 0.5808, 0.8067], ["Ga", 0.1615, 0.6754, 0.6317], ["Si", 0.0699, 0.2331, 0.8493], ["O", 0.0755, 0.3825, 0.8595], ["Ga", 0.7268, 0.0129, 0.8786], ["Si", 0.5986, 0.077, 0.7299], ["O", 0.5007, 0.0903, 0.8041], ["O", 0.8326, 0.6657, 0.6131], ["O", 0.1791, 0.7075, 0.6686], ["O", 0.4724, 0.5875, 0.8133], ["O", 0.2804, 0.4623, 0.7744], ["O", 0.6378, 0.8218, 0.8712], ["O", 0.0458, 0.9557, 0.7188], ["Ga", 0.0417, 0.8067, 0.9456], ["Ga", 0.3917, 0.1083, 0.689], ["O", 0.3219, 0.1627, 0.6123], ["Ga", 0.298, 0.0624, 0.9035], ["Ga", 0.6529, 0.2124, 0.8294], ["O", 0.6848, 0.1508, 0.8649], ["O", 0.9881, 0.1513, 0.9274], ["O", 0.7073, 0.8204, 0.617]]}, "definitions": "The barrier for holes is the channel's valence edge less the insulator's, and that for electrons is the insulator's conduction edge less the channel's. By our own rule, the glass's valence edge passes over one filled level for every 20 anions, which in oxides usually puts it 0.2 to 0.7 eV under the highest, and with nitrogen can put it further. Its conduction edge passes over up to as many empty levels that are spread over fewer than ten atoms.", "run_times": ["r²SCAN and HSE06 on the channel's crystal (8 atoms): 8 s on 16 vCPUs (Intel Xeon).", "melt, quench and vibrations of the glass with PET-MAD, 6 runs (117 atoms): 2,373 to 4,207 s each on 4 vCPUs (AMD EPYC).", "r²SCAN relaxation of the glass in the DFT code, 6 runs (117 atoms): 227 to 546 s each on 16 vCPUs (AMD EPYC, Intel Xeon).", "levels of the glass in the DFT code, once with HSE06 and twice with dielectric-dependent PBE0, 6 runs (117 atoms): 322 to 567 s each on 16 vCPUs (AMD EPYC).", "melt and quench of the insulator on the channel with PET-MAD, 10 runs (297 atoms): 1,371 to 3,341 s each on 16 vCPUs (AMD EPYC).", "r²SCAN relaxation of the stack in the DFT code, 10 runs (393 atoms): 191 to 1,178 s each on 16 vCPUs (AMD EPYC, Intel Xeon)."]}